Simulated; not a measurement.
{"molecule": "Ti(NEt2)2", "what": "The cross section and rate for the ionisation of bis(diethylamido)titanium by electrons, with its polarisability, in the gas", "formula": "C8H20N2Ti", "ligands": {"NEt2": "diethylamido"}, "about": "Each species is calculated as one molecule in vacuum, in its lowest form found. Molecules are chosen to fill series, and some have never been made.", "series": ["The ions of M(NEt2)2, in the gas", "The ions of TiX2, in the gas", "The ions of Ti(NEt2)ₙ, in the gas"], "method": {"structure": "The lowest form found of the neutral, a triplet, from starts that the learned potential OrbMol-v2 proposed. It was relaxed in ωB97X-D3(BJ), in PySCF.", "cross_section": "The binary-encounter-Bethe (BEB) model of Kim and Rudd (Phys. Rev. A 50, 3954), a formula with no fitted constant, on the binding and kinetic energies of Hartree–Fock orbitals from PySCF 2.15.1. Those are in def2-TZVP. The level with the largest share (98%) of the orbital that ωB97X-D3(BJ)'s ion lacks is moved to ωB97M-V's vertical ionisation energy, as is any that lies above that, and the others keep Hartree–Fock's energies, which are often too deep. The rates depend strongly on those levels, so they're rougher than the peak. It's the total over all the ions that a collision gives, but leaves out excitation followed by autoionisation. Orbitals of like energies are listed together. Atoms beyond Ne have that basis uncontracted, and SBKJC core potentials, after Huo and Kim (Chem. Phys. Lett. 319, 576). Ionisation from those cores is left out.", "on_G₀W₀'s_levels": "The same sum, on ωB97X-D3(BJ)'s orbitals in that basis, with their binding energies from PySCF's G₀W₀ (density-fitted, by analytic continuation), and with no level moved. Each estimates a band of the photoelectron spectrum, without spin–orbit coupling, though beyond about 20 eV a real band often breaks up into satellites. Levels that DFT puts deeper than 40 eV only keep DFT's energies, and are marked so. A level's make-up is Löwdin's, in the free atoms' orbitals. Each spin has levels of its own, which only roughly stand for the ion's multiplets.", "dipole_and_polarisability": "ωB97M-V without its VV10 term, in PySCF, with all electrons in x2c-TZVPPall and diffuse functions. The polarisability is the electronic part alone, from the dipole in small static fields."}, "checks_against_measurements": ["On 1 measured peak cross section of a transition metal's compound, BEB on Hartree–Fock's levels is off by 0.30 Å² (2.0%), but that is too few to judge. BEB on G₀W₀'s levels is off by 9.7%.", "The rates, and the cross sections away from the peak, aren't checked.", "On 23 measured first photoelectron bands of transition metals' compounds (mostly closed shells), G₀W₀ is off by a mean of 0.25 eV (2.6%) and at most 0.7 eV, which passes the limit of 5% that was set beforehand. Their deeper levels aren't checked.", "On 16 measured polarisabilities (of hydrides, halides, three metallocenes and OsO4), ωB97M-V is off by a mean of 0.31 Å³ (3.6%), which passes the limit of 6% that was set beforehand, as do its trends. It had no case like this one, so this counts as unchecked."], "vertical_ionisation_energy_eV": {"ωB97M-V": 5.64, "PBE0-D3(BJ)": 5.63, "r²SCAN-D4": 5.67, "B2GP-PLYP-D3(BJ)": 5.55}, "Hartree–Fock_orbitals_[binding_eV,kinetic_eV,electrons]": [[7.1, 52.7, 1, "moved to the ionisation energy"], [8.4, 39.4, 1], [8.8, 41.4, 2], [9.0, 41.8, 1], [10.5, 98.6, 1], [11.4, 44.5, 3], [11.6, 46.3, 1], [12.8, 32.7, 4], [13.1, 33.3, 4], [13.7, 30.2, 4], [14.1, 31.1, 3], [14.4, 29.5, 5], [15.3, 30.3, 4], [16.4, 27.7, 4], [16.8, 28.0, 4], [17.2, 26.5, 4], [20.9, 36.7, 4], [22.9, 35.5, 4], [25.8, 39.0, 4], [27.7, 36.2, 4], [31.7, 45.4, 4], [46.5, 64.8, 3], [50.0, 64.9, 3], [76.9, 36.9, 1], [79.8, 36.9, 1], [305.5, 436.0, 16], [421.6, 601.9, 4]], "BEB_cross_section_Å²": {"8 eV": 0.417, "10 eV": 1.12, "12 eV": 2.11, "15 eV": 4.66, "20 eV": 11.0, "30 eV": 20.4, "50 eV": 28.3, "70 eV": 30.1, "100 eV": 29.4, "200 eV": 23.4, "500 eV": 13.8, "1000 eV": 8.38}, "its_peak": {"eV": 75, "Å²": 30.1}, "BEB_rate_coefficient_for_Maxwellian_electrons_m³_per_s": {"kT = 2 eV": {"value": 1.6e-15, "with_the_methods'_highest_and_lowest_ionisation_energies": [1.5e-15, 1.6e-15]}, "kT = 3 eV": {"value": 8.3e-15, "with_the_methods'_highest_and_lowest_ionisation_energies": [8.2e-15, 8.4e-15]}, "kT = 5 eV": {"value": 4.4e-14, "with_the_methods'_highest_and_lowest_ionisation_energies": [4.4e-14, 4.4e-14]}, "kT = 10 eV": {"value": 2.1e-13, "with_the_methods'_highest_and_lowest_ionisation_energies": [2.1e-13, 2.1e-13]}}, "on_G₀W₀'s_levels": {"G₀W₀_levels_[binding_eV,kinetic_eV,electrons,make-up]": [[5.8, 53.3, 1, "53% Ti 3d, 38% Ti 4s"], [6.5, 98.0, 1, "94% Ti 3d"], [7.7, 42.1, 2, "73% N 2p"], [8.0, 44.9, 2, "60% N 2p"], [10.3, 47.6, 3, "44% N 2p, 23% C 2p"], [10.5, 46.6, 1, "42% N 2p, 26% C 2p"], [12.0, 32.5, 4, "52% C 2p, 40% H 1s"], [12.3, 34.4, 4, "55% C 2p, 32% H 1s"], [12.9, 30.9, 4, "56% C 2p, 36% H 1s"], [13.2, 32.0, 4, "59% C 2p, 28% H 1s"], [13.5, 29.8, 4, "60% C 2p, 33% H 1s"], [14.2, 31.2, 4, "64% C 2p, 24% H 1s"], [15.2, 27.9, 4, "60% C 2p, 24% H 1s"], [15.6, 28.3, 6, "58% C 2p, 22% H 1s"], [15.9, 27.6, 2, "57% C 2p, 24% H 1s"], [18.6, 37.6, 4, "32% C 2p, 31% H 1s"], [20.4, 36.5, 4, "36% C 2s, 32% H 1s"], [22.6, 40.0, 4, "42% C 2s, 26% H 1s"], [24.1, 37.2, 4, "57% C 2s, 25% H 1s"], [26.9, 45.9, 4, "36% N 2s, 34% C 2s"], [41.2, 64.2, 3, "98% Ti 3p", "DFT's"], [42.8, 64.5, 3, "98% Ti 3p", "DFT's"], [66.5, 36.5, 1, "97% Ti 3s", "DFT's"], [67.9, 36.6, 1, "97% Ti 3s", "DFT's"], [279.6, 435.5, 16, "99% C 1s", "DFT's"], [390.9, 601.4, 4, "100% N 1s", "DFT's"]], "BEB_cross_section_Å²": {"8 eV": 0.545, "10 eV": 1.76, "12 eV": 3.17, "15 eV": 6.82, "20 eV": 14.3, "30 eV": 24.9, "50 eV": 33.2, "70 eV": 34.8, "100 eV": 33.6, "200 eV": 26.5, "500 eV": 15.5, "1000 eV": 9.38}, "its_peak": {"eV": 72, "Å²": 34.8}, "BEB_rate_coefficient_for_Maxwellian_electrons_m³_per_s": {"kT = 2 eV": 2.2e-15, "kT = 3 eV": 1.2e-14, "kT = 5 eV": 5.8e-14, "kT = 10 eV": 2.6e-13}, "agreement": "Its first level, at 5.78 eV, is 3% above ωB97M-V's vertical ionisation energy. Its peak is 15% above that on Hartree–Fock's levels, and its rate at kT = 3 eV is 41% above theirs."}, "in_ωB97M-V": {"dipole_moment_D": 1.47, "mean_polarisability_Å³": 26.2}, "atoms_in_ωB97X-D3(BJ)_Å": "Ti 0.000 0.000 0.000; C -2.922 1.503 1.708; C -2.405 0.285 0.938; N -1.197 -0.326 1.468; C -1.372 -0.994 2.736; C -0.098 -1.700 3.173; H -3.231 1.223 2.726; H -3.796 1.950 1.205; H -2.135 2.268 1.792; H -2.202 0.621 -0.115; H -3.219 -0.461 0.828; H -1.675 -0.280 3.528; H -2.199 -1.732 2.660; H -0.252 -2.249 4.115; H 0.232 -2.417 2.404; H 0.714 -0.973 3.328; C 3.147 -0.497 1.678; C 3.198 -0.321 0.168; N 1.875 -0.164 -0.389; C 1.853 0.112 -1.817; C 2.284 -1.045 -2.720; H 4.161 -0.567 2.103; H 2.631 0.354 2.151; H 2.600 -1.415 1.943; H 3.819 0.565 -0.083; H 3.719 -1.193 -0.276; H 0.804 0.389 -2.109; H 2.446 1.019 -2.061; H 3.339 -1.306 -2.549; H 2.173 -0.781 -3.785; H 1.677 -1.941 -2.514", "run_times": ["ωB97X-D3(BJ) relaxations of a neutral species, with its vibrations, and its single points in four functionals and with spin–orbit coupling, and its ions at that structure, its Hartree–Fock orbitals and its dipole in small fields, in PySCF (31 atoms): 4,485 s on 16 vCPUs (AMD EPYC).", "ωB97X-D3(BJ) single points of a neutral and its cation, with the neutral's Hartree–Fock orbitals and G0W0 levels, in PySCF (31 atoms): 1,508 s on 16 vCPUs (AMD EPYC)."]}